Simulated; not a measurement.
{"material": "amorphous Nd₀.₇Ti₀.₃O₁.₆₅ on GaN", "family": "amorphous insulators on GaN and silicon carbide", "design": {"channel": "GaN", "host": "Nd", "guest": "Ti", "share": 0.3, "nitrogen": 0}, "what": "one cell of amorphous Nd₀.₇Ti₀.₃O₁.₆₅", "formula": "Nd26Ti11O61", "method": "Quenched from the melt with the learned potential PET-MAD, which also gave the vibrations, and relaxed with its cell in r²SCAN (our DFT code). The gap with vibrations is from one snapshot, so its difference from the gap at rest is noisy. A gap is at Γ. It passes over one filled level for every 20 anions, and up to as many empty ones that are spread over fewer than ten atoms. The optical permittivity is from r²SCAN in VASP.", "check_against_measurements": {"summary": "Barriers for holes were compared with 18 photoemission values from three groups, mostly of simple oxides on GaN. A change of insulator within one group's values was 0.63 eV off, against 1.03 eV for predicting no change, but among the metal oxides alone it was hardly better than predicting no change. Barriers for electrons failed the same check (1.6 eV off, no better than no change), and oxynitrides, the interface's own dipole and the other properties are unchecked.", "properties": {"barrier for holes": {"bar": "missed, with an error in a change of 0.63 eV, where 0.5 was allowed and predicting no change gives 1.03", "least_change_taken_as_resolved": "0.65 eV"}}, "failed": {"barrier for electrons": "an error in a change of 1.63 eV, against a bar of 0.50 and 1.60 for predicting no change"}}, "known_limit": "Against 12 measured cases on GaN and SiC, ten of this method's conduction edges were within about 0.8 eV, as often high as low. MgO's was about 3 eV too low, and that of an oxide of Al and Ti 1.5 eV too high. So a change in the barrier for electrons between insulators was no better than predicting none. Where our DFT code holds a lanthanide's 4f shell in the core, it uses pslibrary's PAW files with an added f projector. That projector was set by agreement with VASP, so a repeat in VASP isn't wholly independent.", "caveats": ["The learned potential treated Nd as La. DFT has Nd with its 4f shell in the core, so the edges leave out any 4f levels.", "By our own rule, a cell is partly crystallised if its cations' strongest Bragg peak is over half a perfect crystal's. Glassy ones have 0.15 to 0.4 of it, and some lie between.", "The hybrid's gaps of these glasses can miss those of real films by about 2 eV either way. Silica's is 9.9 eV against a measured 8.9 (Afanas'ev and Stesmans, 2000), and MgO's barriers on GaN are 2.3 eV for holes and 0.1 for electrons, against a measured 1.2 and 2.8 (Supardan and colleagues, 2019)."], "quench_ps": 13.8, "partly_crystallised": false, "density_g_cm3": 5.784, "optical_permittivity_zz": 4.127, "gap_ev": {"r2scan": 3.729, "hse06": 4.711, "dielectric_dependent_pbe0": 5.403, "dielectric_dependent_pbe0_with_vibrations": 5.281}, "cations": {"Nd": {"anions_around": 6.692, "median_bond_angstrom": 2.426}, "Ti": {"anions_around": 4.818, "median_bond_angstrom": 1.844}}, "largest_force_left_ev_angstrom": 0.05, "structure_from_learned_potential": {"lattice_angstrom": [[11.7, 0.0, 0.0], [0.0, 11.7, 0.0], [0.0, 0.0, 11.7]], "sites_fractional": [["Nd", 0.6492, 0.2377, 0.962], ["O", 0.9461, 0.3117, 0.2911], ["O", 0.1364, 0.4686, 0.4461], ["Ti", 0.3239, 0.8306, 0.5843], ["Nd", 0.1492, 0.8294, 0.2904], ["Nd", 0.66, 0.9141, 0.0789], ["Ti", 0.5253, 0.5065, 0.1994], ["Nd", 0.5766, 0.5793, 0.4997], ["O", 0.0964, 0.8697, 0.08], ["O", 0.162, 0.4927, 0.7214], ["O", 0.3264, 0.7676, 0.9648], ["Nd", 0.5052, 0.1816, 0.2513], ["O", 0.8708, 0.2158, 0.5476], ["O", 0.7566, 0.585, 0.378], ["O", 0.9653, 0.9773, 0.5893], ["Ti", 0.0648, 0.4822, 0.8592], ["Nd", 0.986, 0.6951, 0.0097], ["O", 0.4872, 0.9617, 0.1815], ["Nd", 0.0776, 0.3304, 0.5986], ["Ti", 0.2767, 0.6635, 0.0952], ["O", 0.514, 0.6272, 0.3134], ["O", 0.2086, 0.7455, 0.637], ["O", 0.4886, 0.1706, 0.6166], ["O", 0.4301, 0.5123, 0.8449], ["Ti", 0.5897, 0.8331, 0.6373], ["Nd", 0.3256, 0.373, 0.0243], ["O", 0.9982, 0.624, 0.816], ["O", 0.9018, 0.7375, 0.6346], ["Nd", 0.4349, 0.0561, 0.7726], ["Nd", 0.7953, 0.3762, 0.4171], ["Nd", 0.0489, 0.6141, 0.5702], ["O", 0.8947, 0.025, 0.3774], ["Ti", 0.961, 0.0997, 0.4949], ["O", 0.652, 0.1103, 0.1189], ["Nd", 0.2919, 0.6274, 0.7894], ["Nd", 0.3165, 0.1095, 0.4931], ["O", 0.0208, 0.7427, 0.4163], ["Nd", 0.6461, 0.0971, 0.5255], ["O", 0.3845, 0.2438, 0.8553], ["O", 0.0248, 0.1266, 0.1085], ["Nd", 0.8283, 0.154, 0.2125], ["O", 0.8362, 0.7719, 0.8948], ["O", 0.8564, 0.9576, 0.1184], ["O", 0.218, 0.0148, 0.2574], ["O", 0.2952, 0.8694, 0.4388], ["Ti", 0.8305, 0.6878, 0.7694], ["Nd", 0.0907, 0.9719, 0.7486], ["O", 0.6636, 0.564, 0.1383], ["O", 0.3739, 0.5473, 0.1439], ["O", 0.4695, 0.7667, 0.5418], ["O", 0.4873, 0.9609, 0.9451], ["O", 0.917, 0.4555, 0.5593], ["Nd", 0.1556, 0.2021, 0.2545], ["O", 0.4057, 0.4989, 0.5467], ["Nd", 0.3126, 0.455, 0.3706], ["Nd", 0.6091, 0.5399, 0.9272], ["O", 0.439, 0.8099, 0.7496], ["O", 0.0012, 0.4863, 0.008], ["O", 0.8855, 0.6508, 0.1783], ["O", 0.2938, 0.972, 0.6483], ["O", 0.9735, 0.3798, 0.7876], ["O", 0.2679, 0.2535, 0.6597], ["O", 0.8137, 0.2755, 0.0544], ["O", 0.0804, 0.1631, 0.7425], ["O", 0.7874, 0.2074, 0.8271], ["Nd", 0.8589, 0.8368, 0.4674], ["O", 0.1044, 0.1589, 0.4657], ["Nd", 0.7839, 0.3713, 0.7101], ["Nd", 0.4859, 0.8436, 0.3346], ["O", 0.5213, 0.3987, 0.3042], ["Nd", 0.4554, 0.3612, 0.6891], ["O", 0.491, 0.0506, 0.4085], ["Nd", 0.0228, 0.4786, 0.2126], ["O", 0.6138, 0.3718, 0.8163], ["O", 0.2421, 0.062, 0.8658], ["O", 0.1938, 0.3884, 0.1921], ["Ti", 0.2259, 0.2136, 0.8104], ["O", 0.6899, 0.2061, 0.3566], ["O", 0.6477, 0.403, 0.5605], ["Ti", 0.4622, 0.8137, 0.9052], ["O", 0.1415, 0.6509, 0.1719], ["O", 0.6768, 0.7174, 0.6855], ["O", 0.6034, 0.9728, 0.7006], ["O", 0.9782, 0.0103, 0.9044], ["O", 0.3216, 0.7826, 0.1919], ["O", 0.5794, 0.743, 0.9674], ["O", 0.6589, 0.8826, 0.5014], ["Nd", 0.956, 0.2266, 0.9229], ["O", 0.162, 0.322, 0.9051], ["O", 0.3251, 0.2575, 0.3689], ["Nd", 0.3138, 0.9888, 0.0836], ["O", 0.3394, 0.1861, 0.1214], ["O", 0.7734, 0.5495, 0.8104], ["Ti", 0.993, 0.9842, 0.0546], ["O", 0.2059, 0.576, 0.9595], ["O", 0.5295, 0.3956, 0.0664], ["Ti", 0.7435, 0.6544, 0.2393], ["O", 0.6875, 0.8005, 0.2489]]}, "structure_after_r2scan": {"lattice_angstrom": [[11.529, 0.066, -0.067], [0.066, 11.417, -0.389], [-0.067, -0.389, 11.471]], "sites_fractional": [["Nd", 0.6526, 0.2304, 0.9529], ["O", 0.9415, 0.3215, 0.2931], ["O", 0.1298, 0.4681, 0.4408], ["Ti", 0.3289, 0.8273, 0.5878], ["Nd", 0.1487, 0.8354, 0.2931], ["Nd", 0.6563, 0.9108, 0.0773], ["Ti", 0.5259, 0.4971, 0.1937], ["Nd", 0.5787, 0.5855, 0.5136], ["O", 0.0951, 0.8692, 0.0817], ["O", 0.1555, 0.4919, 0.7154], ["O", 0.3195, 0.7663, 0.9608], ["Nd", 0.5041, 0.1702, 0.2536], ["O", 0.8628, 0.2091, 0.5442], ["O", 0.759, 0.5915, 0.3952], ["O", 0.9852, 0.965, 0.5686], ["Ti", 0.064, 0.4848, 0.8731], ["Nd", 0.9658, 0.6983, 0.0301], ["O", 0.483, 0.9644, 0.177], ["Nd", 0.0753, 0.329, 0.602], ["Ti", 0.273, 0.6594, 0.0919], ["O", 0.5372, 0.6292, 0.3146], ["O", 0.2028, 0.757, 0.6491], ["O", 0.4873, 0.1683, 0.6186], ["O", 0.4523, 0.5437, 0.8176], ["Ti", 0.6073, 0.8446, 0.6342], ["Nd", 0.3167, 0.3613, 0.0358], ["O", 0.9989, 0.6339, 0.8297], ["O", 0.9081, 0.7487, 0.642], ["Nd", 0.4336, 0.0577, 0.7746], ["Nd", 0.792, 0.3783, 0.4216], ["Nd", 0.0495, 0.6134, 0.5786], ["O", 0.9079, 0.012, 0.3589], ["Ti", 0.9641, 0.0932, 0.4857], ["O", 0.6473, 0.1135, 0.1123], ["Nd", 0.2862, 0.6251, 0.7837], ["Nd", 0.3149, 0.1058, 0.486], ["O", 0.0313, 0.7122, 0.4042], ["Nd", 0.6496, 0.1039, 0.5262], ["O", 0.3839, 0.2472, 0.855], ["O", 0.0265, 0.13, 0.1045], ["Nd", 0.8266, 0.1574, 0.2047], ["O", 0.8213, 0.7787, 0.9092], ["O", 0.8524, 0.9611, 0.1069], ["O", 0.2244, 0.0216, 0.2732], ["O", 0.2929, 0.8503, 0.4373], ["Ti", 0.8342, 0.6918, 0.7758], ["Nd", 0.0969, 0.9568, 0.7365], ["O", 0.6678, 0.5518, 0.1358], ["O", 0.3702, 0.5461, 0.1537], ["O", 0.4861, 0.7839, 0.5318], ["O", 0.4816, 0.9592, 0.944], ["O", 0.9146, 0.4563, 0.5674], ["Nd", 0.149, 0.2123, 0.2591], ["O", 0.4006, 0.5146, 0.5545], ["Nd", 0.3163, 0.453, 0.3749], ["Nd", 0.6143, 0.5383, 0.9274], ["O", 0.4312, 0.8107, 0.7413], ["O", 0.999, 0.4979, 0.017], ["O", 0.8742, 0.6575, 0.1994], ["O", 0.2958, 0.9776, 0.6411], ["O", 0.9722, 0.377, 0.7917], ["O", 0.2666, 0.2552, 0.6555], ["O", 0.8147, 0.2726, 0.0482], ["O", 0.0794, 0.1581, 0.7294], ["O", 0.7899, 0.1977, 0.8123], ["Nd", 0.8707, 0.8245, 0.4591], ["O", 0.1027, 0.1639, 0.4585], ["Nd", 0.7845, 0.3658, 0.7112], ["Nd", 0.4797, 0.8412, 0.3251], ["O", 0.5169, 0.3915, 0.2983], ["Nd", 0.4568, 0.3642, 0.6861], ["O", 0.4934, 0.0431, 0.407], ["Nd", 0.0271, 0.5052, 0.2568], ["O", 0.6144, 0.3652, 0.8145], ["O", 0.2406, 0.0588, 0.8634], ["O", 0.1899, 0.397, 0.202], ["Ti", 0.2223, 0.21, 0.8043], ["O", 0.6913, 0.2029, 0.3555], ["O", 0.6419, 0.4009, 0.5651], ["Ti", 0.4583, 0.8076, 0.8997], ["O", 0.136, 0.6565, 0.1675], ["O", 0.6804, 0.7136, 0.6767], ["O", 0.6112, 0.9816, 0.7177], ["O", 0.9817, 0.0031, 0.8921], ["O", 0.3205, 0.7873, 0.1923], ["O", 0.5769, 0.7414, 0.9711], ["O", 0.6874, 0.8975, 0.5104], ["Nd", 0.9572, 0.2195, 0.914], ["O", 0.156, 0.3187, 0.9085], ["O", 0.3263, 0.2595, 0.3743], ["Nd", 0.3069, 0.9836, 0.0849], ["O", 0.3302, 0.1845, 0.1236], ["O", 0.7759, 0.5517, 0.8118], ["Ti", 0.9917, 0.9835, 0.0454], ["O", 0.2171, 0.5573, 0.9574], ["O", 0.5245, 0.3929, 0.0538], ["Ti", 0.7253, 0.6539, 0.2529], ["O", 0.6794, 0.8081, 0.2497]]}, "run_times": ["r²SCAN and HSE06 on the channel's crystal in our DFT code (4 atoms): 11 s on 16 vCPUs (Intel Xeon).", "melt, quench and vibrations of the glass with PET-MAD, 6 runs (98 atoms): 2,067 to 2,386 s each on 4 vCPUs (AMD EPYC).", "r²SCAN relaxation of the glass in our DFT code, 6 runs (98 atoms): 191 to 723 s each on 16 vCPUs (AMD EPYC, Intel Xeon).", "levels of the glass in our DFT code, once with HSE06 and twice with dielectric-dependent PBE0, 6 runs (98 atoms): 285 to 993 s each on 16 vCPUs (AMD EPYC, Intel Xeon).", "melt and quench of the insulator on the channel with PET-MAD, 10 runs (283 atoms): 814 to 1,801 s each on 16 vCPUs (AMD EPYC, Intel Xeon).", "r²SCAN relaxation of the stack in our DFT code, 10 runs (373 atoms): 473 to 1,385 s each on 16 vCPUs (AMD EPYC, Intel Xeon)."]}